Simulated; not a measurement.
{"material": "P4₂/nmc HfO₂(100), distorted by relaxation, on Pm-3m NiAl(110)", "what": "A dielectric film's permittivity, and the inverse capacitance of its ideal interface, calculated in r²SCAN+rVV10", "check_against_measurements": "The interface capacitance from this method failed its check against measurements, so it is only an ideal, abrupt interface's and shouldn't be taken for a real device's. On six measured capacitors it did worse than guessing, being about 60 m²/F too low for two of amorphous Al₂O₃, for which sapphire stood in, and from 7 too low to 9 too high for the others. The permittivities were far better than guessing, but also missed the bars that were set beforehand: the static one through a few crystals with soft modes, and the electronic one narrowly.", "cell": {"method": "Both lattices are from r²SCAN+rVV10 in VASP, and the electrode is strained to fit the film. This is the pair's smallest fit, whose faces needn't be those that would grow. The learned potential PET-MAD, with D3's dispersion, relaxed 32 placings and chose the endings and how the two lie. r²SCAN+rVV10 in our DFT code then relaxed the stack to 0.01 eV/Å, within any symmetry that it nearly had, and with the electrode's last 3 Å held where that potential left it. The DFT runs have no spin. It wasn't searched for unstable modes, and nothing tests whether the two would react.", "film": {"bulk_lattice_lengths_A": [3.564, 3.564, 5.152], "atoms": 78, "thickness_between_outer_atoms_A": 21.9, "plane_at_the_interface_before_relaxing": "2 Hf and 4 O"}, "electrode": {"bulk_lattice_lengths_A": [2.857, 2.857, 2.857], "atoms": 30, "thickness_between_outer_atoms_A": 8.3, "plane_at_the_interface_before_relaxing": "3 Ni and 3 Al", "strain_in_the_plane": "+4.1% and +1.8%"}, "shortest_distance_across": "1.82 Å, from the electrode's Al to the film's O"}, "warnings": ["Some of these results are doubtful; see the notes after them."], "definitions": "The permittivity is along the film's normal. For a film of thickness t, 1/C per area is t/(ε ε₀) plus this one interface's inverse capacitance, and a capacitor's other interface adds its own. t counts from where the film would begin if all its atoms had the density of its middle, and each Å by which that plane is moved into the film adds 11.29/ε m²/F. A negative value only means that the film acts thinner than t. The added oxide thickness is the same quantity in Å of SiO₂. The electrode's imperfect screening is included. A small part of that, the Fermi level's rise within its bands, was worked out from its levels outside the program. Here t counts from 1.13 Å above the electrode's highest atom. Our DFT code's own output counts t from the input's dielectric_boundary, midway between the two sides, and lacks that small part, so it prints another value.", "with_relaxed_ions": {"method": "r²SCAN+rVV10, on 5×4 k-points with 0.15 eV of Gaussian smearing. A charged sheet over the film draws in 3×10¹² electrons per cm², and the values come from a straight line through the potential's change in the film. The ions relax in its field, at 0 K, with the film free along its normal and in shear but clamped in its plane. Constant forces cancel those that the first relaxation left.", "program": "Our DFT code (PAW, 500 eV)", "known_error": "The permittivity was a median of 4% from measurements at room temperature, on 39 crystals, but four of the five measured above 30 came out 18 to 110% too high. The inverse capacitance failed its check, and in trials on about 40 stacks a thicker film, a tighter relaxation or an electrode's finer k-mesh moved it by up to 0.8 m²/F, but for one that then fell into another structure.", "warnings": ["Some of these results are doubtful; see the notes after them."], "why_null": "The film is too thin or uneven for one permittivity, which varies by 66% in its middle. The inverse capacitance's own estimated error is 1.4 m²/F.", "errors_from_the_lines_bend_and_any_leak_alone": {"permittivity": 40.0, "inverse_capacitance_m2_per_F": 1.0}, "static_permittivity": null, "inverse_interface_capacitance_m2_per_F": null, "added_oxide_thickness_A": null, "notes_on_the_results": {"warnings": ["The gate stack's results may be inaccurate because the permittivity varies by 66.3% near the middle of the film. Use a thicker film of one material.", "So high a permittivity rests on a soft mode, and is very sensitive to the lattice and the temperature."]}}, "with_frozen_ions": {"method": "r²SCAN+rVV10, on 5×4 k-points with 0.15 eV of Gaussian smearing. A charged sheet over the film draws in 3×10¹² electrons per cm², and the values come from a straight line through the potential's change in the film. The ions are frozen.", "program": "Our DFT code (PAW, 500 eV)", "known_error": "The permittivity was 5% too high on average, against 36 measured crystals. This inverse capacitance wasn't compared with measurements. A k-mesh twice as fine moved it by up to 0.3 m²/F on ten electrodes. VASP repeated it within 0.5 on five of the six stacks that had a value in both codes.", "warnings": ["Some of these results are doubtful; see the notes after them."], "errors_from_the_lines_bend_and_any_leak_alone": {"permittivity": 0.05, "inverse_capacitance_m2_per_F": 0.3}, "electronic_permittivity": 4.88, "inverse_interface_capacitance_m2_per_F": 0.5, "added_oxide_thickness_A": 0.2, "notes_on_the_results": {"warnings": ["The gate stack's results may be inaccurate because the permittivity varies by 1.0% near the middle of the film. Use a thicker film of one material."]}}, "bulk_crystal": {"method": "The dielectric response of the film's bulk crystal in r²SCAN+rVV10, along the film's normal, at 0 K and in a fixed cell", "program": "our DFT code", "known_error": "Against measurements, the electronic value was 5% too high on average (41 crystals). The static one was a median of 5% off (43), but up to 60% too high where a mode is soft, and over three times too high in rutile.", "warnings": ["Some of these results are doubtful; see the notes after them."], "pressure_at_this_lattice_GPa": 1.3, "static_permittivity": 89.9, "electronic_permittivity": 4.92, "notes_on_the_results": {"warnings": ["The static dielectric tensor may be off by 0.2% because a polar mode is soft. Rerun with .accuracy('high') and without any SCF tolerance, then compare the two tensors."]}}, "structure": {"about": "As relaxed above. The first 78 atoms are the film's.", "cell_in_the_plane_A": [[0.0, 5.152], [-7.128, 0.0]], "symbols": "Hf O O Hf O O Hf O O Hf O O Hf O O Hf O O Hf O O Hf O O Hf O O Hf O O Hf O O Hf O O Hf O O Hf O O Hf O O Hf O O Hf O O Hf O O Hf O O Hf O O Hf O O Hf O O Hf O O Hf O O Hf O O Hf O O Ni Al Ni Al Ni Al Ni Al Ni Al Ni Al Ni Al Ni Al Ni Al Ni Al Ni Al Ni Al Ni Al Ni Al Ni Al", "positions_A": "-3.55 1.44 37.59; -1.77 0.30 37.96; -1.77 2.72 37.89; -1.77 4.07 36.39; -3.55 0.05 36.13; -3.55 2.70 36.03; -3.55 2.15 34.00; -1.77 1.14 34.12; -1.77 3.67 34.28; -1.77 -0.33 32.56; -3.55 0.73 32.37; -3.55 3.35 32.39; -3.55 2.46 30.48; -1.77 1.46 30.54; -1.77 4.02 30.62; -1.77 -0.06 28.87; -3.54 0.99 28.78; -3.55 3.58 28.79; -3.55 2.59 26.96; -1.77 1.57 26.95; -1.77 4.16 27.02; -1.77 0.06 25.23; -3.58 1.08 25.21; -3.54 3.65 25.22; -3.56 2.63 23.41; -1.76 1.60 23.51; -1.79 4.16 23.42; -1.74 -0.01 21.64; -3.45 1.08 21.65; -3.62 3.68 21.60; -3.49 2.54 19.92; -1.75 1.49 19.67; -1.70 4.08 19.89; -1.84 5.13 18.01; -3.74 1.08 18.10; -3.49 3.66 18.18; -3.50 2.46 16.42; -1.69 1.61 16.71; -2.46 4.28 16.07; 0.01 1.44 37.59; -5.33 0.30 37.96; -5.33 2.72 37.89; -5.33 4.07 36.39; -7.12 0.05 36.13; 0.01 2.70 36.03; -7.11 2.15 34.00; -5.33 1.14 34.13; -5.33 3.66 34.28; -5.33 -0.34 32.56; 0.02 0.73 32.37; 0.02 3.35 32.39; 0.01 2.46 30.48; -5.33 1.47 30.51; -5.33 4.04 30.62; -5.33 -0.04 28.85; 0.00 0.99 28.78; 0.02 3.58 28.79; 0.02 2.59 26.96; -5.33 1.56 27.03; -5.33 4.13 27.01; -5.33 0.02 25.24; 0.05 1.08 25.22; 0.00 3.66 25.21; 0.02 2.62 23.43; -5.34 1.59 23.34; -5.31 4.18 23.44; -5.35 0.08 21.60; -0.07 1.12 21.62; 0.06 3.68 21.67; 0.02 2.64 19.87; -5.31 1.72 20.17; -5.52 4.23 19.74; -5.30 4.93 17.85; -6.83 1.12 18.12; -0.18 3.72 17.87; -6.92 2.31 16.44; -5.24 1.10 16.01; -5.29 3.61 16.29; -0.37 0.18 6.12; -0.37 2.75 6.00; -6.31 1.89 8.05; -1.56 1.03 8.00; -0.37 0.15 9.99; -0.37 2.74 10.03; -6.20 1.80 11.96; -1.56 1.05 11.94; -0.32 0.22 13.76; -0.40 2.77 13.72; -2.74 1.89 6.12; -2.74 4.47 6.00; -1.56 3.61 8.05; -3.93 2.75 8.00; -2.75 1.93 10.00; -2.77 4.50 10.00; -1.66 3.70 11.95; -3.97 2.79 12.01; -2.79 1.94 13.81; -2.60 4.52 14.26; -5.12 3.61 6.12; -5.12 1.03 6.00; -3.93 0.17 8.05; -6.31 4.46 8.00; -5.12 3.57 9.99; -5.10 0.99 10.01; -3.92 0.17 12.09; -6.27 4.42 11.97; -5.13 3.59 13.99; -5.11 0.99 14.14"}, "notes_on_the_results": {"warnings": ["In the film's middle, bonds have changed by 0.06 Å rms and the spacing by +0.5%. So it is no longer quite the named crystal."]}, "run_times": ["structure search with the learned potential PET-MAD and D3 (108 atoms): 232 s on 16 vCPUs (AMD EPYC).", "r²SCAN+rVV10 relaxation of the stack in our DFT code (108 atoms): 1,213 s on 16 vCPUs (AMD EPYC).", "r²SCAN+rVV10 gating of the stack with frozen ions in our DFT code (108 atoms): 824 s on 16 vCPUs (AMD EPYC).", "r²SCAN+rVV10 gating of the stack with relaxed ions in our DFT code (108 atoms): 2,724 s on 32 vCPUs (AMD EPYC).", "r²SCAN+rVV10 dielectric response of the bulk crystal in our DFT code (6 atoms): 34 s on 16 vCPUs (AMD EPYC)."]}